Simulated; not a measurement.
{"formula": "C11H10CuN4O5", "space_group": "P-1", "property": "orbital make-up of the electronic states", "method": {"name": "r²SCAN+rVV10, with Löwdin's projections of the states", "program": "our DFT code", "known_error": "In our tests on 61 crystals, our DFT code and VASP agreed within 0.05 eV on a centre and 1 point on a share nine times in ten, but another choice of orbitals often changes a share by 10 to 60% of itself, and typically moves a centre by 0.1 eV, or by 0.3 for an early metal's d and 0.7 for a metal's p."}, "notes": ["Our DFT code projects the states on free atoms' orbitals, made orthogonal by Löwdin's method, and our own script averages over energy, so counts and shares are approximate.", "A shell's centre is the mean energy of the middle 80% of its filled states, over all its element's atoms, and its marks are the means around their 10% and 90% points. Its count includes its share of the bonds, so a formally empty shell has one too.", "What a shell has below the lowest energy that is counted, as in the 2s bands of N, O and F, is left out, so its count can be short.", "Energies are from the valence-band top, and states are counted down to −12 eV. A shell may have gaps between its marks, so its centre is a mean and needn't be a level. Weight in a distant band can pull a mark far out, and the centre too.", "The shares of the highest filled and the lowest empty state are means over any states that are degenerate with them. Those within 0.3 eV can differ, since a flatter band nearby can outweigh that state.", "The rest of the states lies in shells that aren't named, such as most elements' outer s, or in no orbital, as between the atoms. Most metals' empty p shells aren't projected on, so their neighbours' counts and shares take in part of that weight.", "The remaining notes are on the crystal's structure and ground state.", "r²SCAN binds monovalent Cu in oxides too weakly against divalent Cu and the metal, by about 0.1 eV for each Cu atom in our test against measurement. So it makes Cu₂O unstable against CuO and Cu, though the real one is stable.", "Without a U, the gap in r²SCAN+rVV10 of a compound with moments on an open d shell can be several times too narrow.", "r²SCAN+rVV10 can choose the wrong magnetic order, or give one to a crystal that really has none."], "caution": "The crystal's structure or ground state is in some doubt; see the notes after the results.", "structure": {"cell": {"a": 7.25, "b": 7.845, "c": 11.407, "alpha": 80.35, "beta": 88.65, "gamma": 63.17}, "sites": [["Cu", "2i", 0.084, 0.1346, 0.2708], ["C", "2i", 0.0049, 0.8635, 0.1789], ["C", "2i", 0.1006, 0.2411, 0.8373], ["C", "2i", 0.1758, 0.8774, 0.1074], ["C", "2i", 0.1864, 0.3717, 0.3891], ["C", "2i", 0.1866, 0.0232, 0.6591], ["C", "2i", 0.2104, 0.8922, 0.5709], ["C", "2i", 0.2557, 0.2321, 0.7604], ["C", "2i", 0.2657, 0.4925, 0.4136], ["C", "2i", 0.2995, 0.1241, 0.6691], ["C", "2i", 0.3643, 0.3232, 0.2172], ["C", "2i", 0.4052, 0.5149, 0.3352], ["O", "2i", 0.1031, 0.7978, 0.5927], ["O", "2i", 0.162, 0.6144, 0.8596], ["O", "2i", 0.2396, 0.7873, 0.0239], ["O", "2i", 0.2451, 0.9867, 0.1411], ["O", "2i", 0.3239, 0.8811, 0.4875], ["N", "2i", 0.0419, 0.0314, 0.7347], ["N", "2i", 0.2317, 0.287, 0.2923], ["N", "2i", 0.4052, 0.2502, 0.117], ["N", "2i", 0.4573, 0.4309, 0.2398], ["H", "2i", 0.0643, 0.3279, 0.9069], ["H", "2i", 0.0826, 0.338, 0.4469], ["H", "2i", 0.1672, 0.6641, 0.9318], ["H", "2i", 0.2255, 0.5646, 0.49], ["H", "2i", 0.2966, 0.5915, 0.8269], ["H", "2i", 0.3426, 0.3094, 0.7737], ["H", "2i", 0.3574, 0.1509, 0.1045], ["H", "2i", 0.4201, 0.114, 0.6083], ["H", "2i", 0.4788, 0.6031, 0.3516], ["H", "2i", 0.5188, 0.2595, 0.0664]], "relaxed_in": "r²SCAN+rVV10", "starting_structure": "a measured one from the Crystallography Open Database"}, "values": {"filled_shells": {"Cu 3d": {"electrons_per_atom": 9.3, "centre_eV": -1.94, "lower_mark_eV": -4.2, "upper_mark_eV": -0.4}, "C 2p": {"electrons_per_atom": 2.4, "centre_eV": -5.57, "lower_mark_eV": -10.0, "upper_mark_eV": -1.8}, "O 2p": {"electrons_per_atom": 4.8, "centre_eV": -3.62, "lower_mark_eV": -7.6, "upper_mark_eV": -1.0}, "N 2p": {"electrons_per_atom": 3.7, "centre_eV": -4.96, "lower_mark_eV": -9.7, "upper_mark_eV": -0.9}, "H 1s": {"electrons_per_atom": 0.6, "centre_eV": -6.55, "lower_mark_eV": -9.9, "upper_mark_eV": -3.8}}, "shares_within_0.3_eV_of_the_valence_band_top_percent": {"Cu 3d": 43, "O 2p": 33, "N 2p": 13, "C 2p": 4, "H 1s": 1, "the rest": 6}, "shares_within_0.3_eV_of_the_conduction_band_bottom_percent": {"Cu 3d": 58, "O 2p": 18, "N 2p": 12, "C 2p": 3, "H 1s": 1, "the rest": 8}, "shares_of_the_highest_filled_state_percent": {"O 2p": 37, "Cu 3d": 30, "N 2p": 20, "C 2p": 4, "H 1s": 1, "the rest": 8}, "shares_of_the_lowest_empty_state_percent": {"Cu 3d": 58, "O 2p": 18, "N 2p": 11, "C 2p": 3, "H 1s": 1, "the rest": 8}}, "ground_state": {"method": "r²SCAN+rVV10", "program": "our DFT code", "energy_above_hull_meV_per_atom": 182, "magnetic_order": "antiferromagnetic", "kind_of_order_is_decided_in_this_method": false}, "notes_on_the_results": {"notes": ["The remaining notes are on the crystal's structure and ground state.", "Its volume ends 6% smaller than in the measured structure from which it began. The calculation leaves out thermal and zero-point expansion.", "The magnetic order is undecided, since the lowest states are too close to rank with confidence.", "The gap depends on the order: in r²SCAN+rVV10 and on the same k-points, another state, with a net moment of 1.0 μB per formula unit, has a gap that is 0.05 eV narrower."]}, "run_times": {"this_property": ["Our DFT code, r²SCAN+rVV10 single point with density of states (62 atoms, 48 k-points, 360-point k-mesh for the density of states, spin-polarised): 11 min on 16 vCPUs (AMD EPYC)."]}}